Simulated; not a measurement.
{"formula": "CrB2", "space_group": "P6/mmm", "property": "relaxed structure and ground state", "method": {"name": "r²SCAN+rVV10", "program": "dft", "in_general": "The crystal is relaxed with density functional theory in a plane-wave PAW code, using r²SCAN+rVV10, with spin. That is r²SCAN, a meta-GGA functional, with the nonlocal rVV10 term for dispersion forces. DFT starts from a learned potential's guess (PET-MAD or PET-OMat) where that lies near the starting structure, and from the starting structure too where the guess goes far. A few collinear magnetic orders are tried wherever a moment survives, and the relaxation keeps the starting symmetry unless such an order lowers it. All this is at 0 K, for perfectly ordered crystals, without zero-point energy, spin–orbit coupling or a Hubbard U.", "caveats": ["In our tests, without rVV10, r²SCAN made most magnetic metals' net moments too large, a few by over half. A weak moment can be several times too large, and even a large one may not be real.", "r²SCAN puts the magnetic metals Cr, Fe and Co too low in energy beside many of their compounds, so one that has been made can seem unstable, most of all where that element is among its competing phases. In our tests, the formation energies of CoSb, Co₂P, Zr₂Co, HfCo₂, FeGe, FeSi and Cr₃Si lay about 0.1 to 0.2 eV per atom above measured ones, but those of Pt's alloys with Cr or Fe (CrPt₃, FePt, FePt₃ and Fe₃Pt) lay about as far below."]}, "notes": ["r²SCAN puts the magnetic metals Cr, Fe and Co too low in energy beside many of their compounds, so one that has been made can seem unstable, most of all where that element is among its competing phases. In our tests, the formation energies of CoSb, Co₂P, Zr₂Co, HfCo₂, FeGe, FeSi and Cr₃Si lay about 0.1 to 0.2 eV per atom above measured ones, but those of Pt's alloys with Cr or Fe (CrPt₃, FePt, FePt₃ and Fe₃Pt) lay about as far below.", "In our tests, without rVV10, r²SCAN made most magnetic metals' net moments too large, a few by over half. A weak moment can be several times too large, and even a large one may not be real."], "caution": "Some of these results are doubtful; see the notes after them.", "structure": {"cell": {"a": 2.961, "c": 3.072}, "sites": [["Cr", "1a", 0, 0, 0], ["B", "2d", "1/3", "2/3", 0.5]], "relaxed_in": "r²SCAN+rVV10", "starting_structure": "a measured one from the Crystallography Open Database", "before_relaxation": {"space_group": "P6/mmm", "cell": {"a": 2.97, "c": 3.07}, "sites": [["Cr", "1a", 0, 0, 0], ["B", "2d", "1/3", "2/3", 0.5]]}}, "values": {"volume_Å3_per_atom": 7.78, "density_g_per_cm3": 5.24, "formation_energy_eV_per_atom": -0.363, "cohesive_energy_eV_per_atom": 5.81, "band_gap_eV": 0.0, "magnetic_order": "antiferromagnetic", "net_spin_moment_μB_per_formula_unit": 0.0, "largest_atomic_spin_moment_μB": 1.88}, "measured": ["Measured at an unlisted temperature: a = 2.970 Å and c = 3.070 Å (Post et al., Acta Metallurgica, 1954; COD 1510641). The relaxed volume is 0.5% smaller."], "notes_on_the_results": {"notes": ["Relaxed CrB₂: space group P6/mmm, 3 atoms in the primitive cell, 7.78 Å³ per atom, 5.24 g/cm³", "Neighbours: Cr has 12 B at 2.30 Å and 8 Cr (6 at 2.96 and 2 at 3.07 Å). B has 3 B at 1.71 Å and 6 Cr at 2.30 Å.", "Formation energy: −0.363 eV per atom, from antiferromagnetic bcc Cr (space group Im-3m) and α-rhombohedral B (space group R-3m).", "Cohesive energy: 5.81 eV per atom, from free atoms. The elements' own are Cr 3.75, B 6.30.", "Magnetism: antiferromagnetic, with no net moment. Spins are opposed in 2/3 of the Cr–Cr pairs at 2.96 Å and in none at 3.07 Å. The spins form alternating (100) layers, 2.6 Å apart. The moments within atomic spheres, whose radii are about 0.4 of each atom's shortest bond and so grow with it, are Cr ±1.88 μB.", "This is the lowest state found from 13 collinear starts. On the structure relaxed from parallel spins, rougher runs with fewer k-points give the states these energies in meV per Cr, by the share of Cr–Cr pairs that are opposed: this order (2/3 at 2.98 Å, none at 3.05 Å and 2/3 at 5.16 Å), −18.2; 2/3 at 2.98 Å, none at 3.05 Å and 1/3 at 5.16 Å, −12.1; parallel, 0; none at 2.98 Å, all at 3.05 Å and none at 5.16 Å, +7.4. With each relaxed and with the full k-points, this state lies 28 meV per Cr below parallel spins. The list leaves out further states, from +21 up.", "By our own fit to the orders' energies, the couplings compete. So a non-collinear order, which this search leaves out, may be lower.", "This order strains the crystal by up to 0.5%, which is averaged out in the structure above.", "Band gap (r²SCAN+rVV10): none, so it is a metal. The density of states at the Fermi level, averaged over about 0.1 eV, is 0.37 per eV per atom."], "on_the_method": {"caveats": ["By our own fit to the orders' energies, the couplings compete. So a non-collinear order, which this search leaves out, may be lower."]}}, "run_times": {"this_calculation": ["r²SCAN+rVV10 single point, 15 runs: from 2 s (3 atoms, 12×12×12 k-mesh, light settings) to 19 s (6 atoms, 864 k-points, spin-polarised, light settings) on 4 vCPUs (Intel Xeon), summing to 97 s.", "r²SCAN+rVV10 single point, 4 runs (spin-polarised): from 8 s (12 atoms, 432 k-points, light settings) to 22 s (6 atoms, 1,848 k-points) on 16 vCPUs, summing to 58 s.", "r²SCAN+rVV10 relaxation (3 atoms, 1,911 k-points, spin-polarised, 8 steps): 32 s on 4 vCPUs (Intel Xeon).", "r²SCAN+rVV10 relaxation, 4 runs (spin-polarised): from 11 s (6 atoms, 882 k-points, 5 steps) to 51 s (6 atoms, 810 k-points, 7 steps) on 16 vCPUs (AMD EPYC), summing to 2.1 min.", "r²SCAN+rVV10 single point with band energies (6 atoms, 1,848 k-points, bands at 670 k-points, spin-polarised): 13 s on 16 vCPUs (AMD EPYC).", "Together these used 61 vCPU-minutes."]}}